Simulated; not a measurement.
{"film": "amorphous In–Ga–Zn oxide (In:Ga:Zn = 2:1:2)", "defect": "one N in place of an O", "series": "N atoms in place of O in amorphous In–Ga–Zn oxide (In:Ga:Zn = 2:1:2), from site to site", "method": "Plane-wave PAW DFT in our DFT code, at the one k-point (¼, ¼, ¼) and at the film's own fixed lattice. r²SCAN found the structures, with the middle of a smooth cutoff at 330 eV in the searches and then at 540 eV. HSE06, DD-PBE0 and HISS are single points at those structures, at 510 eV. DD-PBE0 has 1/ε∞ = 0.265 of exact exchange, by the film's calculated ε∞, and HISS is a double range-separated hybrid. An even number of electrons was relaxed without spin, and then tested for a lower magnetic state in r²SCAN, but not in the hybrids. \"HSE06, relaxed\" is no single point, but has each structure converged again in HSE06. At each charge DFT relaxed starting structures about the site. Where a first round of those gave a form of the wanted sort, with an even number of electrons, a learned potential proposed more. The lowest form of that sort was taken, which needn't be the lowest in the cell. Where hops were searched, it then settled, step by step, into any lower minimum that it reaches with its charge kept, either over less than 0.2 eV or, if that minimum is no hop away, by a way no higher than its lowest hop. The film wasn't annealed about it. At −1 it's the ion N³⁻ at the chosen O's site, or within 2.5 Å of it. At 0 that N has one hole, and at +1 it's bonded to a neighbouring O, wherever the two then lie. A lone N with two holes, or one that is bonded to several O, wasn't searched. A single hole counts as trapped if two atoms have at least 0.45 of its spin in r²SCAN, by Hirshfeld's moments. r²SCAN tends to spread a hole, and to distort the film too little about it. It may find none where a hybrid would, and the hybrids' single points may bind one too weakly. That, or a missed form, would make the correlation energy U too low. A formation energy has the Fermi level at the same method's conduction edge, counts N from ½N₂ and O from ½O₂ at rest, and has Kumagai and Oba's correction for a charge's images. A level (q/q′) is the Fermi level at which those charges' lowest forms tie. Unless they say otherwise, levels are counted from the same method's conduction edge in the perfect cell, with its atoms at rest, so a positive one is in the band. The valence edge is that cell's highest filled level, and a level under it means that the holes would rather be in the band. Two charges' forms may lie at different places, and what is calculated from both then includes the energy of that move. The edges are from a 2×2×2 mesh through Γ. Electrons that spread over more than a quarter of the atoms are the band's, and give no value. Atoms' charges and spins, lengths and harmonic wavenumbers are r²SCAN's, the last with all but the defect's own atoms held. A free energy adds the ideal gases, those atoms' modes and an O₂'s spin states, less the chosen O's three modes for each O of the film that those atoms include or replace, and no other change in the film's vibrations or edges. To see whether the glass itself had relaxed, each of r²SCAN's forms was undone and relaxed, which can miss a gain. A form one hop away wasn't, and may include one. It's the end of a hop that was recorded, and others may end lower. In, Ga and Zn count as bonded to O, F or N within 2.65, 2.35 and 2.5 Å, and to Cl within 0.35 more. Two anions are bonded within 2.1 Å, or 2.3 with Cl. A metal's count of O leaves out an added O₂. Its bond to O is broken or made if it passes that length by 0.15 Å on both sides. Coordinates are in Å from the middle of the defect's anions, or from the O that has most of a lone hole, as are a form's distances to the chosen site and to other forms. The film's change leaves out any atom that is added or taken out, with its bonds.", "film's_making": "The film is modelled by 7 cubic, periodic and stoichiometric cells of 161 atoms, with no surface and no hydrogen of their own. A learned potential cooled each from a melt, at 10 K/ps from 1,900 to 700 K, at no pressure. 1 more of this film's cells was dropped for beginning to crystallise. r²SCAN relaxed the cells to zero pressure, though a cube keeps a shear stress of about 1 GPa, and aged them: it put a vacancy (neutral, and +2) or a proton at each O, or a hydride beside each metal atom, relaxed, undid that and relaxed again, and kept any form that was over 0.04 eV lower with no O–O or metal–metal bond. A wider search can still find lower ones. A sputtered or ALD film isn't made so, and its structure may differ.", "known_errors": "At 30 sites of ten such defects in three compositions, r²SCAN's search was repeated with up to twice the starts and other random shakes. Of their 55 forms, 51 kept their energy within 0.05 eV. The other four differed by 0.3 to 0.5 eV (20 to 35% of r²SCAN's mean gap), two each way, so a search can miss a lower form. In cells four times as large, relaxed again in r²SCAN at the lower cutoff and with no new search, 55 formation energies moved by 0.13 eV, and 39 levels by 0.12 (root mean squares; both about 9% of that gap). Those of charged added O, of two holes and of two trapped electrons moved by up to 0.5. At the same structures, 16 r²SCAN levels differed in VASP by 0.04 eV, and 47 formation energies by 0.08 (root mean squares; 3 and 6% of that gap). From each method's conduction edge, 27 two-electron levels of added O, and of N, F or Cl in an O's place, lay on average 0.60 eV higher in r²SCAN than in the RPA with G₀W₀'s edge, and 0.42 higher in HSE06 (20 and 14% of G₀W₀'s gap). DD-PBE0's and HISS's differed from the RPA's by 2 and 4% of it (root mean squares).", "lab_check": "No energy or level of this defect in an amorphous film was compared with a measurement, so those and their trends with composition are unchecked. In crystals, the enthalpies of making Zn₃N₂, GaN and InN from their metals' oxides and N₂, with O₂ given off, were compared with measured ones, at 298 K and with r²SCAN's harmonic modes. HSE06's were 8% too low (0.39 eV for each N; a root mean square), which misses our bar of 0.2 eV, DD-PBE0's 8%, r²SCAN's 6% and HISS's 3%. HSE06's changes between metals were off by 22% of the measured changes, within our bar of 50%. In crystalline ZnO, the (0/−1) level's depth under the conduction edge was compared with a measured optical threshold. HSE06's was 45% too shallow (0.95 eV), which misses our bar of 0.3 eV, r²SCAN's 72%, DD-PBE0's 30% and HISS's 27%, though a threshold can overstate a level's depth. There HSE06 puts most of the neutral form's hole on N, as is observed. The level's change between oxides is unchecked. HSE06's gap of amorphous InGaZnO₄ is 21% under measured ones, and DD-PBE0's and HISS's are 8 to 9% over.", "cell": {"atoms": "In28 Ga14 Zn28 O91", "side_Å": 12.82, "film's_density_g/cm³": 6.03}, "site": "cell 6, site 87 (In3Zn), an O that was chosen at random, apart from its cell's others", "that_O_in_the_perfect_film": {"its_metals_(and_how_many_O_each_has)": "Zn at 2.01 Å (4 O), In at 2.08 Å (5 O), In at 2.19 Å (6 O), In at 2.24 Å (6 O)", "Bader_charge_e": -1.29, "electron's_potential_energy_over_the_mean_at_O_eV": -0.4, "atoms_within_3.5_Å_of_it_xyz": "O 0.00 0.00 0.00; Zn -0.47 1.63 1.08; In 1.47 0.08 -1.47; In -2.13 -0.19 -0.48; In 0.07 -1.84 1.28; O 2.15 -1.13 1.40; O -2.06 -1.57 1.13; O -2.34 1.82 0.35; O -1.94 -1.82 -1.84; O 1.13 2.06 -2.24; O -1.97 1.14 -2.42; O -1.31 1.24 2.82; O 0.56 -0.63 -3.28; O 0.75 3.12 1.25; O -0.29 -1.15 3.28"}, "cell's_gap_eV": {"r²SCAN": 1.3, "HSE06": 2.38, "DD-PBE0": 3.22, "HISS": 3.32, "HSE06, relaxed": 2.44}, "calculated_static_permittivity_in_the_correction": 13.2, "charges": [{"charge": "+1", "starting_structures": "33", "it_is": "N bonded to an O", "bonds": ["O–N at 1.526 Å"], "its_anions": [{"atom": "O", "its_metals_(and_how_many_O_each_has)": "Zn at 1.99 Å (4 O), In at 2.17 Å (5 O)", "Bader_charge_e": -0.89}, {"atom": "N", "its_metals_(and_how_many_O_each_has)": "Zn at 2.06 Å (3 O), In at 2.21 Å (4 O), In at 2.24 Å (4 O)", "Bader_charge_e": -0.85}], "from_the_chosen_site_Å": 1.91, "film's_change": {"furthest_move": "O by 1.36 Å", "move_over_0.5_Å": "1 O, 1 In and 1 Zn", "bonds_broken": "1 In–O and 1 Ga–O", "bonds_made": "1 Zn–O"}, "atoms_within_3.5_Å_xyz": "O 0.64 -0.07 0.41; N -0.64 0.07 -0.41; Zn -1.62 1.76 0.24; Zn 2.17 1.12 -0.01; In 0.05 0.58 -2.45; In -1.77 -1.79 0.16; In 1.28 -1.86 1.45; O 1.99 1.53 -1.92; O 1.41 -1.06 -2.79; O -0.24 -3.25 0.95", "its_own_atoms'_wavenumbers_cm⁻¹": [739, 560, 470, 438, 304, 188], "formation_energy_eV": {"r²SCAN": 5.13, "HSE06": 5.08, "DD-PBE0": 5.45, "HISS": 5.51, "HSE06, relaxed": 5.08}, "of_which_the_images'_correction_in_r²SCAN_eV": 0.1, "to_add_for_a_free_energy_eV": {"against": "1 bar of N₂ and 0.2 bar of O₂", "100 °C": -0.09}}, {"charge": "0", "starting_structures": "7, of which 1 shared their charge with a band, or had no bond to hold it", "its_anions": [{"atom": "N", "its_metals_(and_how_many_O_each_has)": "Zn at 1.98 Å (3 O), In at 2.10 Å (4 O), In at 2.22 Å (5 O), In at 2.32 Å (5 O)", "Bader_charge_e": -1.21, "spin": 0.63}], "atoms_with_at_least_0.1_of_the_hole's_spin": [{"atom": "N", "its_metals_(and_how_many_O_each_has)": "Zn at 1.98 Å (3 O), In at 2.10 Å (4 O), In at 2.22 Å (5 O), In at 2.32 Å (5 O)", "Bader_charge_e": -1.21, "spin": 0.63, "is_the_defect's_own_atom": true}], "from_the_chosen_site_Å": 0.13, "film's_change": {"furthest_move": "In by 0.10 Å"}, "atoms_within_3.5_Å_xyz": "N 0.00 0.00 0.00; Zn -0.53 1.62 1.00; In 1.40 0.12 -1.56; In -0.09 -1.87 1.19; In -2.26 -0.16 -0.52; O 2.04 -1.04 1.31; O -2.24 -1.58 1.05; O -2.44 1.85 0.27; O -1.98 -1.75 -1.89; O 1.06 2.11 -2.34; O -1.41 1.29 2.74; O -0.42 -1.13 3.18; O -2.04 1.18 -2.47; O 0.63 3.17 1.18; O 0.49 -0.58 -3.40", "formation_energy_eV": {"r²SCAN": 4.71, "HSE06": 4.81, "DD-PBE0": 4.83, "HISS": 4.93, "HSE06, relaxed": 4.8}}, {"charge": "−1", "starting_structures": "23", "it_is": "a nitride ion", "its_anions": [{"atom": "N", "its_metals_(and_how_many_O_each_has)": "Zn at 1.95 Å (3 O), In at 2.05 Å (4 O), In at 2.13 Å (5 O), In at 2.14 Å (5 O)", "Bader_charge_e": -1.52}], "from_the_chosen_site_Å": 0.07, "film's_change": {"furthest_move": "O by 0.16 Å"}, "atoms_within_3.5_Å_xyz": "N 0.00 0.00 0.00; Zn -0.38 1.60 1.04; In 1.46 0.14 -1.43; In -2.07 -0.19 -0.48; In 0.10 -1.75 1.24; O 2.25 -1.06 1.45; O -2.12 -1.63 1.14; O -2.34 1.89 0.34; O -1.98 -1.83 -1.91; O 1.17 2.15 -2.25; O -1.27 1.32 2.81; O -1.95 1.24 -2.47; O 0.60 -0.55 -3.32; O -0.26 -1.09 3.26", "its_own_atoms'_wavenumbers_cm⁻¹": [694, 546, 486], "highest_filled_Kohn–Sham_level,_where_it's_over_the_valence_edge_and_lies_at_the_defect,_from_the_conduction_edge_eV": {"r²SCAN": -0.86, "HSE06": -1.74, "DD-PBE0": -2.55, "HISS": -2.5, "HSE06, relaxed": -1.77}, "formation_energy_eV": {"r²SCAN": 3.98, "HSE06": 3.74, "DD-PBE0": 3.4, "HISS": 3.57, "HSE06, relaxed": 3.71}, "of_which_the_images'_correction_in_r²SCAN_eV": 0.11, "to_add_for_a_free_energy_eV": {"against": "1 bar of N₂ and 0.2 bar of O₂", "100 °C": -0.04}}], "between_the_charges'_forms_in_r²SCAN_Å": {"+1 and 0": 1.8, "+1 and −1": 1.9, "0 and −1": 0.1}, "levels_from_the_conduction_edge_eV": {"(+1/−1)": {"r²SCAN": -0.57, "HSE06": -0.67, "DD-PBE0": -1.02, "HISS": -0.97, "HSE06, relaxed": -0.69}, "(+1/0)": {"r²SCAN": -0.42, "HSE06": -0.27, "DD-PBE0": -0.63, "HISS": -0.58, "HSE06, relaxed": -0.28}, "(0/−1)": {"r²SCAN": -0.73, "HSE06": -1.07, "DD-PBE0": -1.42, "HISS": -1.36, "HSE06, relaxed": -1.1}}, "those_levels_over_the_valence_edge_eV": {"(+1/−1)": {"r²SCAN": 0.73, "HSE06": 1.71, "DD-PBE0": 2.2, "HISS": 2.35, "HSE06, relaxed": 1.76}, "(+1/0)": {"r²SCAN": 0.88, "HSE06": 2.11, "DD-PBE0": 2.6, "HISS": 2.75, "HSE06, relaxed": 2.17}, "(0/−1)": {"r²SCAN": 0.57, "HSE06": 1.32, "DD-PBE0": 1.8, "HISS": 1.96, "HSE06, relaxed": 1.35}}, "correlation_energy_U,_the_second_electron's_level_less_the_first's_eV": {"r²SCAN": -0.31, "HSE06": -0.79, "DD-PBE0": -0.79, "HISS": -0.79, "HSE06, relaxed": -0.82}, "stablest_of_these_charges_at_the_conduction_edge,_before_any_hop": {"r²SCAN": "−1", "HSE06": "−1", "DD-PBE0": "−1", "HISS": "−1", "HSE06, relaxed": "−1"}, "those_methods_agree_on_it": true, "formation_energy_of_this_site's_bare_vacancy,_before_any_settling_elsewhere,_by_charge_eV": {"+2": {"r²SCAN": 4.62, "HSE06": 4.77, "DD-PBE0": 5.52, "HISS": 5.76, "HSE06, relaxed": 4.82}, "0": {"r²SCAN": 3.79, "HSE06": 3.47, "DD-PBE0": 3.5, "HISS": 3.79, "HSE06, relaxed": 3.47}}, "energy_of_filling_it_from_½N₂,_with_electrons_at_the_conduction_edge_eV": {"from charge 0 to −1": {"r²SCAN": 0.19, "HSE06": 0.28, "DD-PBE0": -0.09, "HISS": -0.22, "HSE06, relaxed": 0.24}, "from charge +2 to −1": {"r²SCAN": -0.64, "HSE06": -1.03, "DD-PBE0": -2.12, "HISS": -2.19, "HSE06, relaxed": -1.12}}, "note_on_the_runs": "A run of rough relaxations has up to four, with the time of all and the steps of the longest.", "run_times": ["rough r²SCAN relaxations of a search, in our DFT code, 32 runs (161 atoms): 66 to 2,843 s each on 4 vCPUs (AMD EPYC, Intel Xeon).", "relaxations with a learned potential, and not DFT, 2 runs (161 atoms): 6 s each on one shared H100.", "r²SCAN relaxation and single point, in our DFT code, 3 runs (161 atoms): 207 to 839 s each on 8 vCPUs (AMD EPYC, Intel Xeon).", "single points in HSE06, DD-PBE0, HISS, with the search for lower states, in our DFT code, 3 runs (161 atoms): 63 to 115 s each on one H100.", "HSE06 relaxation and single point, in our DFT code, 3 runs (161 atoms): 33 to 59 s each on one H100.", "r²SCAN force constants by finite differences, in our DFT code, 3 runs (161 atoms): 151 to 922 s each on 8 vCPUs (AMD EPYC, Intel Xeon).", "the molecule N₂ in each method, with its modes, in our DFT code (2 atoms): 119 s on 8 vCPUs (AMD EPYC).", "the molecule O₂ in each method, in our DFT code (2 atoms): 48 s on one H200.", "rough r²SCAN relaxations of a search, in our DFT code (161 atoms): 39 s on 8 vCPUs (AMD EPYC).", "r²SCAN relaxation and single point, in our DFT code (161 atoms): 12 s on one H200.", "single points in HSE06, DD-PBE0, HISS, with the search for lower states, in our DFT code (161 atoms): 44 s on one H200.", "HSE06 relaxation and single point, in our DFT code (161 atoms): 20 s on one H200.", "single points in r²SCAN, HSE06, DD-PBE0, HISS, with the search for lower states, in our DFT code (161 atoms): 153 s on one H200.", "single points in HSE06, with the search for lower states, in our DFT code (161 atoms): 38 s on one H200."]}